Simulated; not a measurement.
{"formula": "YbPd3B", "space_group": "Pm-3m", "property": "magnetic moments under pressure", "method": {"name": "r²SCAN, from cells of slightly less and more volume with the shape and atoms relaxed, at 0 K", "program": "dft", "known_error": "In our tests of r²SCAN on three strongly magnetic metals, the net moment's fall with pressure was within 12% of the measured one in two of them, but three times too small in YFe₂, and in 29 crystals whose d ln m/d ln V was 1 or more, another meta-GGA found no magnetic order in half, and typically differed by a factor of two in the rest."}, "notes": ["The values leave out spin–orbit coupling.", "The remaining notes are on the crystal's structure and ground state.", "r²SCAN binds trivalent Yb too weakly, by about 0.6 eV for each Yb atom beyond its usual error, and divalent YbCl₂ by 0.4, in our tests against measurement. It also puts Yb's filled 4f levels too high, which narrows the gap of a compound of divalent Yb or closes it.", "r²SCAN can give a metal moments that are too large, or that the real one lacks, and can choose the wrong order."], "caution": "Some of these results are doubtful; see the notes after them.", "values": {"log_moment_slope_with_log_volume": null, "hydrostatic_bulk_modulus_GPa": null}, "structure": {"cell": {"a": 4.275}, "sites": [["Yb", "1a", 0, 0, 0], ["Pd", "3c", 0, 0.5, 0.5], ["B", "1b", 0.5, 0.5, 0.5]], "relaxed_in": "r²SCAN", "starting_structure": "a calculated one from the Materials Project"}, "ground_state": {"method": "r²SCAN", "program": "dft", "energy_above_hull_meV_per_atom": 148, "magnetic_order": "antiferromagnetic"}, "notes_on_the_results": {"notes": ["Under pressure the cell's shape doesn't follow smoothly, so the numbers that follow may be far off, and don't count as results. With 2% less and more volume (steps of 0.02 in ln V), and the shape and atoms relaxed, in the same magnetic order, the pressure changes by +3.05 and −2.77 GPa, which is a bulk modulus of 145 GPa. The integral of the spin density's size, which is 0.08 μB per atom, changes by +0.05% when squeezed and by −0.29% when stretched, so d ln m/d ln V is −0.08.", "In this method a strain lowers the structure's energy, so it is mechanically unstable, and these results are for it with its symmetry kept."]}, "run_times": {"this_property": ["r²SCAN relaxation in a fixed cell, 7 runs (10 atoms, 512 k-points, spin-polarised, 1 step): 33 to 55 s each on 16 vCPUs (AMD EPYC), summing to 4.7 min."]}}